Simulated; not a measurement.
{"formula": "CsFePaO5", "space_group": "C2/c", "property": "orbital make-up of the electronic states", "method": {"name": "r²SCAN+U (U = 2.5 eV on Fe), with Löwdin's projections of the states", "program": "our DFT code", "known_error": "In our tests on eleven compounds of Cr to Ni, VASP's U, which acts on other orbitals than our DFT code's, gave the d states 1 to 9 points more of the valence edge, in one made the lowest empty state another band's, and moved the d states' centre up by up to 0.4 eV and the anion's p down by up to 0.6 in the five where those were compared, while another choice of orbitals often changes a share by 10 to 60% of itself."}, "notes": ["Our DFT code projects the states on free atoms' orbitals, made orthogonal by Löwdin's method, and our own script averages over energy, so counts and shares are approximate.", "A shell's centre is the mean energy of the middle 80% of its filled states, over all its element's atoms, and its marks are the means around their 10% and 90% points. Its count includes its share of the bonds, so a formally empty shell has one too.", "What a shell has below the lowest energy that is counted, as in the 2s bands of N, O and F, is left out, so its count can be short.", "Energies are from the valence-band top, and states are counted down to −12 eV, or −17 for Cs 5p. A shell may have gaps between its marks, so its centre is a mean and needn't be a level. Weight in a distant band can pull a mark far out, and the centre too.", "The U lowers the filled states of the shell that it acts on and raises the empty ones, so these figures depend on its size.", "In reality the 5f states of Pa are much changed by spin–orbit coupling and by correlation, which are left out, so their figures are only a rough guide.", "The shares of the highest filled and the lowest empty state are means over any states that are degenerate with them. Those within 0.3 eV can differ, since a flatter band nearby can outweigh that state.", "The rest of the states lies in shells that aren't named, such as most elements' outer s, or in no orbital, as between the atoms. Most metals' empty p shells aren't projected on, so their neighbours' counts and shares take in part of that weight.", "The empty d shell of Cs isn't projected on, so the other atoms' shares take in part of that weight.", "The d shell of Pa is wide enough to take in part of the neighbours' states, so its weight in the filled states can be too high.", "These states are calculated without spin–orbit coupling, which would split Cs 5p.", "The remaining notes are on the crystal's structure and ground state.", "Few compounds of Pa have been made, so a missing competing phase is likelier than usual.", "In our tests on oxides, the gap in r²SCAN with a U missed measured ones by 0.5 eV on average, and was about as often too wide as too narrow.", "With spin–orbit coupling a gap in r²SCAN+U is usually too narrow, so it needn't be nearer the real one than the gap without.", "r²SCAN+U can choose the wrong magnetic order, or give one to a crystal that really has none."], "caution": "The crystal's structure or ground state is in some doubt; see the notes after the results.", "values": {"filled_shells": {"Cs 5p": {"electrons_per_atom": 5.9, "centre_eV": -6.29, "lower_mark_eV": -6.7, "upper_mark_eV": -4.3}, "Fe 3d": {"electrons_per_atom": 5.7, "centre_eV": -4.95, "lower_mark_eV": -6.4, "upper_mark_eV": -1.4}, "Pa 6d": {"electrons_per_atom": 1.6, "centre_eV": -3.16, "lower_mark_eV": -5.7, "upper_mark_eV": -1.5}, "Pa 5f": {"electrons_per_atom": 1.5, "centre_eV": -1.89, "lower_mark_eV": -3.4, "upper_mark_eV": -0.6}, "O 2p": {"electrons_per_atom": 4.8, "centre_eV": -2.05, "lower_mark_eV": -4.4, "upper_mark_eV": -0.6}}, "shares_within_0.3_eV_of_the_valence_band_top_percent": {"O 2p": 78, "Fe 3d": 10, "Pa 5f": 5, "Pa 6d": 1, "the rest": 6}, "shares_within_0.3_eV_of_the_conduction_band_bottom_percent": {"O 2p": 54, "Fe 3d": 30, "Pa 5f": 5, "Pa 6d": 5, "the rest": 7}, "shares_of_the_highest_filled_state_percent": {"O 2p": 76, "Fe 3d": 9, "Pa 5f": 7, "the rest": 7}, "shares_of_the_lowest_empty_state_percent": {"O 2p": 51, "Fe 3d": 33, "Pa 6d": 8, "the rest": 7}}, "structure": {"cell": {"a": 8.12, "b": 10.397, "c": 8.021, "beta": 122.77}, "sites": [["Cs", "4e", 0, 0.3374, 0.25], ["Fe", "4e", 0, 0.6968, 0.25], ["Pa", "4a", 0, 0, 0], ["O", "4e", 0, 0.0655, 0.25], ["O", "8f", 0.0828, 0.1908, 0.6368], ["O", "8f", 0.2013, 0.4156, 0.8582]], "relaxed_in": "r²SCAN+U (U = 2.5 eV on Fe)", "starting_structure": "a calculated one from the Alexandria database"}, "ground_state": {"method": "r²SCAN+U", "program": "our DFT code", "energy_above_hull_meV_per_atom": 162, "magnetic_order": "antiferromagnetic"}, "notes_on_the_results": {"notes": ["The highest energy at which Cs 5p holds most of the states is −6.15 eV, with no empty range between that and the next filled states.", "The remaining notes are on the crystal's structure and ground state.", "The electrons with a U may settle in several states, and this is the lowest that a search found in this cell.", "The ground state's band edges weren't searched for again with spin–orbit coupling, so its gap with that may be too wide."]}, "run_times": {"this_property": ["Our DFT code, r²SCAN+U single point with density of states (32 atoms, 60 k-points, 384-point k-mesh for the density of states, spin-polarised): 3.1 min on 16 vCPUs (Intel Xeon)."]}}